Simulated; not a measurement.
{"formula": "Rb3TlCr2O8", "space_group": "P-3m1", "property": "orbital make-up of the electronic states", "method": {"name": "r²SCAN, with Löwdin's projections of the states", "program": "our DFT code", "known_error": "In our tests on 61 crystals, our DFT code and VASP agreed within 0.05 eV on a centre and 1 point on a share nine times in ten, but another choice of orbitals often changes a share by 10 to 60% of itself, and typically moves a centre by 0.1 eV, or by 0.3 for an early metal's d and 0.7 for a metal's p."}, "notes": ["Our DFT code projects the states on free atoms' orbitals, made orthogonal by Löwdin's method, and our own script averages over energy, so counts and shares are approximate.", "A shell's centre is the mean energy of the middle 80% of its filled states, over all its element's atoms, and its marks are the means around their 10% and 90% points. Its count includes its share of the bonds, so a formally empty shell has one too.", "What a shell has below the lowest energy that is counted, as in the 2s bands of N, O and F, is left out, so its count can be short.", "Energies are from the valence-band top, and states are counted down to −12 eV, or −17 for Rb 4p and Tl 6s. A shell may have gaps between its marks, so its centre is a mean and needn't be a level. Weight in a distant band can pull a mark far out, and the centre too.", "The shares of the highest filled and the lowest empty state are means over any states that are degenerate with them. Those within 0.3 eV can differ, since a flatter band nearby can outweigh that state.", "The rest of the states lies in shells that aren't named, such as most elements' outer s, or in no orbital, as between the atoms. Most metals' empty p shells aren't projected on, so their neighbours' counts and shares take in part of that weight.", "These states are calculated without spin–orbit coupling, which would split Rb 4p and Tl 6p.", "The remaining notes are on the crystal's structure and ground state.", "In a chromate or an alkali metal's vanadate, the gap in r²SCAN can be too wide, as four were by 15 to 23% in our tests."], "values": {"filled_shells": {"Rb 4p": {"electrons_per_atom": 6.0, "centre_eV": -9.05, "lower_mark_eV": -9.3, "upper_mark_eV": -8.7}, "Tl 6s": {"electrons_per_atom": 1.8, "centre_eV": -2.5, "lower_mark_eV": -5.0, "upper_mark_eV": -0.1}, "Tl 6p": {"electrons_per_atom": 0.5, "centre_eV": -3.4, "lower_mark_eV": -6.9, "upper_mark_eV": -1.5}, "Cr 3d": {"electrons_per_atom": 3.9, "centre_eV": -3.71, "lower_mark_eV": -4.1, "upper_mark_eV": -3.3}, "O 2p": {"electrons_per_atom": 4.8, "centre_eV": -2.14, "lower_mark_eV": -3.9, "upper_mark_eV": -0.7}}, "shares_within_0.3_eV_of_the_valence_band_top_percent": {"O 2p": 51, "Tl 6s": 33, "Cr 3d": 7, "the rest": 9}, "shares_within_0.3_eV_of_the_conduction_band_bottom_percent": {"Cr 3d": 52, "O 2p": 37, "Tl 6p": 3, "the rest": 8}, "shares_of_the_highest_filled_state_percent": {"O 2p": 55, "Tl 6s": 33, "Cr 3d": 7, "the rest": 5}, "shares_of_the_lowest_empty_state_percent": {"Cr 3d": 51, "O 2p": 31, "Tl 6p": 7, "the rest": 11}}, "structure": {"cell": {"a": 6.145, "c": 8.122}, "sites": [["Rb", "1a", 0, 0, 0], ["Rb", "2d", "1/3", "2/3", 0.3269], ["Tl", "1b", 0, 0, 0.5], ["Cr", "2d", "1/3", "2/3", 0.7911], ["O", "2d", "1/3", "2/3", 0.9905], ["O", "6i", 0.1877, 0.8123, 0.7209]], "relaxed_in": "r²SCAN", "starting_structure": "a calculated one from the Alexandria database"}, "ground_state": {"method": "r²SCAN", "program": "our DFT code", "energy_above_hull_meV_per_atom": 26, "magnetic_order": "none"}, "notes_on_the_results": {"notes": ["The highest energy at which Rb 4p holds most of the states is −8.67 eV, and the next band begins 3.65 eV above that."]}, "run_times": {"this_property": ["Our DFT code, r²SCAN single point with density of states (14 atoms, 75 k-points, 847-point k-mesh for the density of states): 16 s on 16 vCPUs (Intel Xeon)."]}}